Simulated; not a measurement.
{"formula": "Ca3Ag2Al4", "space_group": "C2/m", "property": "relaxed structure and formation energy", "method": {"name": "r²SCAN", "program": "dft", "known_error": "On alloys and other crystals with few anions or none in our tests, it missed measured formation enthalpies by 0.05 eV per atom and volumes by 1.5% on average. Its competing phases and elements may have used any of our builds. Put on one zero, their energies agreed within 0.13 meV per atom in nine of ten, but about one magnetic run in fifty ended in another state."}, "notes": ["A learned potential took the relaxation's first steps, and DFT finished it. No distortion of lower symmetry was looked for, except any that an order of spins or orbitals brings, so the crystal may be unstable against one.", "The hull is built from a list of measured and predicted phases of these elements, in the same method. Most of those were relaxed by a learned potential and then loosely by DFT, which in a few left the potential's cell as it was.", "In our tests the cohesive energies of 22 transition metals missed by 0.4 eV per atom on average, and a compound carries its elements' errors in proportion.", "The states at the Fermi level are averaged over about 0.1 eV.", "A label such as Ca1 counts that element's sites, in the structure's order.", "The formation energy is relative to fcc Ca, fcc Ag and fcc Al.", "Our list of phases has no other structure of this formula, so none was compared."], "structure": {"cell": {"a": 10.953, "b": 4.595, "c": 8.865, "beta": 113.8}, "sites": [["Ca", "2a", 0, 0, 0], ["Ca", "4i", 0.3163, 0, 0.3555], ["Ag", "4i", 0.412, 0, 0.7407], ["Al", "4i", 0.0126, 0, 0.3566], ["Al", "4i", 0.2568, 0, 0.9204]], "relaxed_in": "r²SCAN", "before_relaxation": {"source": "a calculated one from the Alexandria database", "space_group": "C2/m", "cell": {"a": 10.944, "b": 4.632, "c": 8.891, "beta": 114.06}, "sites": [["Ca", "2a", 0, 0, 0], ["Ca", "4i", 0.3161, 0, 0.3555], ["Ag", "4i", 0.4141, 0, 0.7421], ["Al", "4i", 0.0118, 0, 0.3566], ["Al", "4i", 0.2579, 0, 0.9215]]}}, "values": {"formation_energy_eV_per_atom": -0.318, "energy_above_hull_meV_per_atom": 42, "cohesive_energy_eV_per_atom": 3.25, "band_gap_eV": 0.0, "states_at_fermi_level_per_eV_per_atom": 0.41, "unenhanced_sommerfeld_coefficient_mJ_per_K2_per_mol_of_atoms": 0.96, "density_g_per_cm3": 3.61, "volume_Å3_per_atom": 22.68, "magnetic_order": "none", "dimensions_of_bonding": 3, "is_polar": false, "nearest_neighbours_Å": {"Al–Al": 2.67, "Ag–Al": 2.7, "Ca–Ag": 3.11, "Ca–Al": 3.11}, "neighbours": {"Ca1": "8 Al (2 at 3.11, 2 at 3.16 and 4 at 3.37 Å), 4 Ag at 3.11 Å and 2 Ca at 3.62 Å", "Ca2": "4 Ag (1 at 3.14, 2 at 3.25 and 1 at 3.41 Å), 8 Al at 3.14 to 3.64 Å and 1 Ca at 3.62 Å", "Ag": "3 Al (2 at 2.70 and 1 at 2.76 Å) and 6 Ca at 3.11 to 3.41 Å", "Al1": "2 Al at 2.67 and 2.98 Å, 2 Ag at 2.70 Å and 6 Ca at 3.11 to 3.38 Å", "Al2": "3 Al (2 at 2.73 and 1 at 2.98 Å), 1 Ag at 2.76 Å and 6 Ca at 3.16 to 3.64 Å"}, "lowest_mixture_of_other_formulas": [{"formula": "Ca2AgAl3", "space_group": "P6_3/mmc", "share_of_atoms": 0.833, "formation_energy_eV_per_atom": -0.367, "structure_is_from": "Alexandria"}, {"formula": "Ca2Ag3Al", "space_group": "P6_3/mmc", "share_of_atoms": 0.167, "formation_energy_eV_per_atom": -0.317, "structure_is_from": "Alexandria"}], "energy_above_that_mixture_meV_per_atom": 42}, "notes_on_the_results": {"notes": ["No moments survive from a start with parallel spins."]}, "run_times": {"relaxation_and_ground_state": ["The learned potential PET-MAD, first guess at the structure, which DFT may not use (9 atoms): 16 s on 4 vCPUs (AMD EPYC).", "r²SCAN single point, 2 runs (9 atoms): 12 s (192 k-points, light settings) and 14 s (64 k-points, spin-polarised) on 4 vCPUs (AMD EPYC).", "r²SCAN single point, 2 runs (9 atoms): 10 s (192 k-points, spin-polarised, light settings) and 11 s (480 k-points) on 16 vCPUs (AMD EPYC).", "r²SCAN relaxation (9 atoms, 192 k-points, 5 steps): 11 s on 16 vCPUs (AMD EPYC).", "r²SCAN single point with band energies (9 atoms, 240 k-points, bands at 315 k-points): 17 s on 16 vCPUs (AMD EPYC).", "Together these used 16 vCPU-minutes."]}}